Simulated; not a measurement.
{"material": "Zn(0001) on TiSi₂(111) (C54 structure)", "family": "metal films on silicides and a germanide", "design": {"metal": "Zn(0001)", "substrate": "TiSi2(111)"}, "interface": "Zn(0001) on TiSi₂(111) (C54 structure)", "metal_structure": "hcp", "model": "A clean film on a clean face, at 0 K. It is strained to a common cell with at least six of its atoms to a layer, and never to a smaller one or a multiple of that, even where the two lattices match, so it usually meets the face at many different sites. The work of adhesion is the work to part them, or twice the metal's surface energy if that is less. The contact angle follows from it by the Young–Dupré equation.", "method": "r²SCAN+rVV10 with PAW at 450 eV, in the DFT code. The learned potential PET-MAD searched for the face's reconstruction and the film's placing, and DFT relaxed the lowest that it found, with the ceramic's lower half held and the film's outer layers rigid. There is no dipole correction. Each material's crystal and surface energy, and an insulator's band edges, were calculated once beforehand, and aren't among this design's timed runs.", "check_against_measurements": {"summary": "No measurement of wetting was found for these crystals, so the values are unchecked. On insulating oxides and halides, the same method's changes were 0.73 J/m² off, against 0.84 for predicting none.", "properties": {}}, "known_limit": "The work to part is the strained film's, while the metal's surface energy is the unstrained one. The contact angle, the cap on the work of adhesion and any interface energy therefore mix the two, and may be biased where the strain changes the film's area by over 5%, as it does in this cell. The size of that bias wasn't calculated.", "caution": "Some of these results are doubtful; see the notes after them.", "work_of_adhesion_J_per_m2": 1.15, "work_to_part_J_per_m2": 1.37, "work_to_part_before_sides_relax_J_per_m2": 2.2, "work_to_part_by_PET_MAD_J_per_m2": 1.3, "given_back_as_sides_relax_J_per_m2": {"film": 0.71, "ceramic": 0.12}, "contact_angle_degrees": 0, "metal_surface_energy_J_per_m2": 0.58, "ceramic_surface_energy_mean_of_both_faces_J_per_m2": 1.87, "first_layer_above_highest_ceramic_atom_angstrom": 1.69, "first_layer_to_nearest_ceramic_atom": {"Zn–Si": {"least_angstrom": 2.45, "mean_angstrom": 2.6, "film_atoms": 8, "film_atoms_near_the_least": 7, "near_means_within_angstrom": 0.35}, "Zn–Ti": {"least_angstrom": 2.87, "mean_angstrom": 3.28, "film_atoms": 8, "film_atoms_near_the_least": 4, "near_means_within_angstrom": 0.35}}, "in_the_top_angstrom_of_a_cell_of_the_bare_face": "2 Si and 1 Ti", "area_angstrom2": 44.9, "film_principal_strains": [0.0156, -0.0683], "angle_as_laid_between_film_shortest_in_plane_bond_and_face_shortest_repeat_degrees": 13.2, "k_mesh": [5, 3, 1], "crystals": ["TiSi₂ is indexed in Fddd, with a = 4.771 Å, b = 8.210 Å, c = 8.514 Å, as DFT relaxed it. It started from the Crystallography Open Database's entry 1532210, which PET-MAD relaxed first."], "structure_relaxed_by_PET_MAD": {"cell_angstrom": [[1.198, 4.73, 0.0], [-9.495, 0.0, 0.0], [0.0, 0.0, 30.933]], "elements": ["Si", "Si", "Si", "Si", "Ti", "Ti", "Ti", "Ti", "Si", "Si", "Si", "Si", "Si", "Si", "Si", "Si", "Ti", "Ti", "Ti", "Ti", "Si", "Si", "Si", "Si", "Si", "Si", "Si", "Si", "Ti", "Ti", "Ti", "Ti", "Si", "Si", "Si", "Si", "Zn", "Zn", "Zn", "Zn", "Zn", "Zn", "Zn", "Zn", "Zn", "Zn", "Zn", "Zn", "Zn", "Zn", "Zn", "Zn", "Zn", "Zn", "Zn", "Zn", "Zn", "Zn", "Zn", "Zn", "Zn", "Zn", "Zn", "Zn", "Zn", "Zn", "Zn", "Zn"], "positions_angstrom": [[-3.672, 2.64, 5.5], [-8.419, 2.64, 5.5], [-2.392, 0.714, 6.138], [-7.14, 0.714, 6.138], [-1.236, 2.984, 6.47], [-5.983, 2.984, 6.47], [-0.063, 0.208, 7.251], [-4.811, 0.208, 7.251], [-3.605, 2.415, 7.841], [-8.353, 2.415, 7.841], [-1.215, 4.353, 8.609], [-5.963, 4.353, 8.609], [-1.292, 1.83, 8.888], [-6.039, 1.83, 8.888], [-3.648, 3.791, 9.843], [-8.396, 3.791, 9.843], [-3.618, 1.25, 10.164], [-8.366, 1.25, 10.164], [-1.254, 3.17, 11.073], [-5.997, 3.16, 11.086], [-1.216, 0.634, 11.384], [-5.964, 0.625, 11.412], [-3.584, 2.593, 12.379], [-8.317, 2.577, 12.352], [-3.684, 0.098, 12.606], [-8.419, 0.095, 12.611], [-1.232, 1.967, 13.414], [-6.002, 1.999, 13.448], [-0.07, 4.209, 13.859], [-4.804, 4.225, 14.0], [-3.662, 1.327, 14.833], [-8.406, 1.359, 14.846], [-2.364, 3.504, 14.922], [-7.298, 3.591, 14.984], [-1.307, 1.228, 15.828], [-6.006, 1.569, 15.86], [-2.583, 0.49, 17.784], [-2.084, 2.927, 18.478], [-4.636, 2.265, 17.862], [-7.345, 2.385, 17.926], [-9.453, 0.911, 17.954], [-3.584, 4.351, 16.93], [-6.108, 4.468, 17.066], [-9.483, 3.328, 16.634], [-1.454, 1.094, 20.216], [-0.808, 3.48, 20.793], [-3.416, 2.848, 20.8], [-5.897, 2.265, 20.191], [-8.398, 1.693, 20.429], [-4.062, 0.459, 19.94], [-6.504, -0.088, 20.784], [-7.79, 4.05, 20.014], [-2.544, 0.085, 23.062], [-1.945, 2.45, 23.062], [-4.469, 1.858, 23.062], [-6.993, 1.267, 23.062], [-9.516, 0.676, 23.062], [-3.87, 4.224, 23.062], [-6.393, 3.632, 23.062], [-8.917, 3.041, 23.062], [-1.504, 1.07, 25.433], [-0.904, 3.435, 25.433], [-3.428, 2.844, 25.433], [-5.952, 2.253, 25.433], [-8.475, 1.661, 25.433], [-4.027, 0.479, 25.433], [-6.551, -0.112, 25.433], [-7.876, 4.027, 25.433]]}, "structure_relaxed_by_DFT": {"cell_angstrom": [[1.198, 4.73, 0.0], [-9.495, 0.0, 0.0], [0.0, 0.0, 30.933]], "elements": ["Si", "Si", "Si", "Si", "Ti", "Ti", "Ti", "Ti", "Si", "Si", "Si", "Si", "Si", "Si", "Si", "Si", "Ti", "Ti", "Ti", "Ti", "Si", "Si", "Si", "Si", "Si", "Si", "Si", "Si", "Ti", "Ti", "Ti", "Ti", "Si", "Si", "Si", "Si", "Zn", "Zn", "Zn", "Zn", "Zn", "Zn", "Zn", "Zn", "Zn", "Zn", "Zn", "Zn", "Zn", "Zn", "Zn", "Zn", "Zn", "Zn", "Zn", "Zn", "Zn", "Zn", "Zn", "Zn", "Zn", "Zn", "Zn", "Zn", "Zn", "Zn", "Zn", "Zn"], "positions_angstrom": [[-3.672, 2.64, 5.5], [-8.419, 2.64, 5.5], [-2.392, 0.714, 6.138], [-7.14, 0.714, 6.138], [-1.236, 2.984, 6.47], [-5.983, 2.984, 6.47], [-0.063, 0.208, 7.251], [-4.811, 0.208, 7.251], [-3.605, 2.415, 7.841], [-8.353, 2.415, 7.841], [-1.215, 4.353, 8.609], [-5.963, 4.353, 8.609], [-1.292, 1.83, 8.888], [-6.039, 1.83, 8.888], [-3.648, 3.791, 9.843], [-8.396, 3.791, 9.843], [-3.618, 1.25, 10.164], [-8.366, 1.25, 10.164], [-1.271, 3.169, 11.059], [-6.016, 3.168, 11.077], [-1.234, 0.636, 11.387], [-5.974, 0.632, 11.427], [-3.607, 2.59, 12.366], [-8.343, 2.585, 12.336], [-3.669, 0.075, 12.622], [-8.408, 0.072, 12.641], [-1.214, 1.971, 13.416], [-6.006, 1.987, 13.488], [-0.077, 4.204, 13.889], [-4.813, 4.197, 14.026], [-3.665, 1.328, 14.838], [-8.423, 1.348, 14.856], [-2.34, 3.502, 14.948], [-7.279, 3.563, 15.046], [-1.302, 1.29, 15.82], [-6.001, 1.532, 15.885], [-2.591, 0.455, 17.729], [-2.088, 2.875, 18.411], [-4.638, 2.289, 17.863], [-7.332, 2.333, 17.945], [-9.481, 0.92, 17.951], [-3.599, 4.35, 16.919], [-6.124, 4.455, 17.108], [-9.424, 3.32, 16.692], [-1.472, 1.097, 20.271], [-0.844, 3.482, 20.73], [-3.436, 2.86, 20.733], [-5.917, 2.274, 20.246], [-8.434, 1.687, 20.431], [-4.053, 0.47, 19.937], [-6.519, -0.088, 20.737], [-7.807, 4.039, 20.016], [-2.564, 0.094, 22.977], [-1.965, 2.46, 22.977], [-4.489, 1.868, 22.977], [-7.013, 1.277, 22.977], [-9.536, 0.686, 22.977], [-3.89, 4.233, 22.977], [-6.413, 3.642, 22.977], [-8.937, 3.051, 22.977], [-1.524, 1.08, 25.347], [-0.924, 3.445, 25.347], [-3.448, 2.854, 25.347], [-5.972, 2.262, 25.347], [-8.495, 1.671, 25.347], [-4.047, 0.488, 25.347], [-6.571, -0.103, 25.347], [-7.896, 4.036, 25.347]]}, "work_of_adhesion_is_capped": "The calculated work to part is larger than the metal's own work of cohesion, so the work of adhesion is the latter. The work to part is the interface's, and a margin of under about 0.1 J/m² doesn't settle which would break first.", "notes_on_the_results": {"warnings": ["The first layer has been pulled out of shape. For 1 of its 8 Zn, the nearest atom of the film's other layers is 3.77 Å away, against 2.77 Å as it was laid. Parting the film just behind that layer wasn't calculated.", "In every placing that PET-MAD tried, some atom left its layer, so this interface is not abrupt."]}, "run_times": ["search of a film's placings with PET-MAD (68 atoms): 67 s on 16 vCPUs (AMD EPYC).", "r²SCAN+rVV10 relaxation of a slab, 5 runs (32 to 68 atoms): 56 to 303 s each on 16 vCPUs (AMD EPYC, Intel Xeon)."]}